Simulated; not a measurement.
{"material": "amorphous Ta₀.₉Be₀.₁O₂.₃₅ on GaN", "family": "amorphous insulators on GaN and silicon carbide", "design": {"channel": "GaN", "host": "Ta", "guest": "Be", "share": 0.1, "nitrogen": 0}, "what": "one cell of amorphous Ta₀.₉Be₀.₁O₂.₃₅", "formula": "Be3Ta26O68", "method": "Quenched from the melt with the learned potential PET-MAD, which also gave the vibrations, and relaxed with its cell in r²SCAN (our DFT code). The gap with vibrations is from one snapshot, so its difference from the gap at rest is noisy. A gap is at Γ. It passes over one filled level for every 20 anions, and up to as many empty ones that are spread over fewer than ten atoms. The optical permittivity is from r²SCAN in VASP.", "check_against_measurements": {"summary": "Barriers for holes were compared with 18 photoemission values from three groups, mostly of simple oxides on GaN. A change of insulator within one group's values was 0.63 eV off, against 1.03 eV for predicting no change, but among the metal oxides alone it was hardly better than predicting no change. Barriers for electrons failed the same check (1.6 eV off, no better than no change), and oxynitrides, the interface's own dipole and the other properties are unchecked.", "properties": {"barrier for holes": {"bar": "missed, with an error in a change of 0.63 eV, where 0.5 was allowed and predicting no change gives 1.03", "least_change_taken_as_resolved": "0.65 eV"}}, "failed": {"barrier for electrons": "an error in a change of 1.63 eV, against a bar of 0.50 and 1.60 for predicting no change"}}, "known_limit": "Against 12 measured cases on GaN and SiC, ten of this method's conduction edges were within about 0.8 eV, as often high as low. MgO's was about 3 eV too low, and that of an oxide of Al and Ti 1.5 eV too high. So a change in the barrier for electrons between insulators was no better than predicting none.", "caveats": ["By our own rule, a cell is partly crystallised if its cations' strongest Bragg peak is over half a perfect crystal's. Glassy ones have 0.15 to 0.4 of it, and some lie between.", "The hybrid's gaps of these glasses can miss those of real films by about 2 eV either way. Silica's is 9.9 eV against a measured 8.9 (Afanas'ev and Stesmans, 2000), and MgO's barriers on GaN are 2.3 eV for holes and 0.1 for electrons, against a measured 1.2 and 2.8 (Supardan and colleagues, 2019)."], "quench_ps": 14.1, "partly_crystallised": false, "density_g_cm3": 6.49, "optical_permittivity_zz": 3.772, "gap_ev": {"r2scan": 3.999, "hse06": 5.071, "dielectric_dependent_pbe0": 5.98, "dielectric_dependent_pbe0_with_vibrations": 5.807}, "cations": {"Be": {"anions_around": 3.0, "median_bond_angstrom": 1.539}, "Ta": {"anions_around": 5.5, "median_bond_angstrom": 1.951}}, "largest_force_left_ev_angstrom": 0.062, "structure_from_learned_potential": {"lattice_angstrom": [[11.425, 0.0, 0.0], [0.0, 11.425, 0.0], [0.0, 0.0, 11.425]], "sites_fractional": [["O", 0.5949, 0.1481, 0.9413], ["Ta", 0.7007, 0.7517, 0.0682], ["O", 0.1834, 0.357, 0.6173], ["O", 0.3594, 0.5938, 0.1713], ["Ta", 0.6269, 0.3082, 0.2234], ["O", 0.3974, 0.3487, 0.4035], ["O", 0.8487, 0.2494, 0.4997], ["Ta", 0.9859, 0.62, 0.114], ["O", 0.3606, 0.8335, 0.2408], ["O", 0.4805, 0.9665, 0.032], ["Ta", 0.1748, 0.9488, 0.7403], ["O", 0.6226, 0.5976, 0.0326], ["O", 0.2166, 0.5392, 0.8509], ["O", 0.497, 0.9765, 0.5461], ["O", 0.6423, 0.3287, 0.3896], ["Ta", 0.2401, 0.6911, 0.923], ["Ta", 0.939, 0.9063, 0.5927], ["Ta", 0.029, 0.9356, 0.2853], ["O", 0.5675, 0.9654, 0.2745], ["Ta", 0.8699, 0.0976, 0.7788], ["O", 0.7356, 0.6055, 0.4271], ["O", 0.1772, 0.209, 0.3673], ["O", 0.8198, 0.0098, 0.6429], ["Be", 0.6205, 0.0268, 0.5158], ["O", 0.4589, 0.4007, 0.9616], ["O", 0.7964, 0.2339, 0.7348], ["O", 0.886, 0.6163, 0.2434], ["O", 0.6069, 0.1512, 0.5872], ["O", 0.9705, 0.4075, 0.7373], ["O", 0.0264, 0.03, 0.7051], ["O", 0.1785, 0.0435, 0.876], ["O", 0.2656, 0.6417, 0.3641], ["Ta", 0.22, 0.1973, 0.2044], ["O", 0.2424, 0.7749, 0.0621], ["O", 0.0612, 0.6808, 0.9575], ["O", 0.5135, 0.4437, 0.2001], ["O", 0.2052, 0.4429, 0.3988], ["O", 0.3008, 0.1867, 0.0158], ["O", 0.333, 0.7914, 0.5441], ["O", 0.8083, 0.5831, 0.7986], ["Ta", 0.8781, 0.695, 0.3968], ["Ta", 0.6084, 0.9846, 0.914], ["Be", 0.4522, 0.8511, 0.5217], ["O", 0.1997, 0.5858, 0.6098], ["O", 0.0306, 0.6162, 0.7401], ["O", 0.7041, 0.4165, 0.6402], ["O", 0.4282, 0.1978, 0.7988], ["O", 0.6339, 0.8126, 0.9347], ["Ta", 0.1952, 0.7149, 0.5089], ["Ta", 0.475, 0.5371, 0.0575], ["O", 0.0975, 0.2295, 0.0924], ["O", 0.2833, 0.3499, 0.2025], ["O", 0.9244, 0.832, 0.7707], ["O", 0.5523, 0.78, 0.4652], ["O", 0.3619, 0.2007, 0.5642], ["O", 0.235, 0.8089, 0.8118], ["O", 0.9775, 0.164, 0.8901], ["Ta", 0.5908, 0.66, 0.3717], ["Ta", 0.3407, 0.4804, 0.3083], ["O", 0.8506, 0.7788, 0.5466], ["O", 0.3017, 0.0108, 0.6701], ["O", 0.4716, 0.5556, 0.3947], ["Be", 0.8194, 0.412, 0.0408], ["O", 0.7726, 0.015, 0.8802], ["O", 0.1381, 0.0341, 0.2202], ["O", 0.7454, 0.3811, 0.1487], ["O", 0.7205, 0.009, 0.4308], ["Ta", 0.7059, 0.2839, 0.5367], ["O", 0.1595, 0.3255, 0.8428], ["O", 0.7014, 0.1547, 0.2308], ["O", 0.1333, 0.5893, 0.1772], ["O", 0.3558, 0.1019, 0.234], ["O", 0.5123, 0.2341, 0.1242], ["O", 0.7239, 0.9057, 0.1246], ["Ta", 0.1298, 0.4713, 0.728], ["O", 0.8532, 0.7116, 0.014], ["Ta", 0.8109, 0.4159, 0.7708], ["O", 0.6207, 0.7165, 0.2199], ["Ta", 0.2163, 0.7364, 0.2279], ["O", 0.9054, 0.0338, 0.232], ["O", 0.5323, 0.987, 0.7764], ["O", 0.9944, 0.9677, 0.4509], ["O", 0.9346, 0.4835, 0.0467], ["Ta", 0.436, 0.967, 0.1902], ["Ta", 0.7456, 0.0029, 0.271], ["Ta", 0.448, 0.104, 0.6605], ["Ta", 0.1342, 0.1981, 0.9336], ["O", 0.7704, 0.3784, 0.9203], ["Ta", 0.9301, 0.6895, 0.8406], ["O", 0.0289, 0.665, 0.4459], ["O", 0.1064, 0.8392, 0.6138], ["O", 0.0507, 0.7965, 0.1833], ["O", 0.8583, 0.836, 0.3176], ["Ta", 0.2554, 0.3039, 0.4776], ["O", 0.1627, 0.8319, 0.3624], ["Ta", 0.4536, 0.2354, 0.9673], ["O", 0.3968, 0.6405, 0.9483]]}, "structure_after_r2scan": {"lattice_angstrom": [[11.486, -0.003, 0.156], [-0.003, 11.286, 0.126], [0.156, 0.126, 11.491]], "sites_fractional": [["O", 0.6067, 0.1606, 0.9258], ["Ta", 0.7013, 0.7481, 0.0783], ["O", 0.1868, 0.354, 0.6152], ["O", 0.3646, 0.5991, 0.1652], ["Ta", 0.6184, 0.3042, 0.2261], ["O", 0.3951, 0.3372, 0.3852], ["O", 0.8373, 0.2526, 0.4992], ["Ta", 0.9857, 0.6205, 0.1168], ["O", 0.3512, 0.857, 0.2129], ["O", 0.4668, 0.0104, 0.0169], ["Ta", 0.1746, 0.9454, 0.7403], ["O", 0.6177, 0.5973, 0.033], ["O", 0.2153, 0.5265, 0.8488], ["O", 0.4941, 0.9779, 0.5462], ["O", 0.6358, 0.3403, 0.3882], ["Ta", 0.2378, 0.6809, 0.9156], ["Ta", 0.9461, 0.9111, 0.5907], ["Ta", 0.0269, 0.9413, 0.2839], ["O", 0.5662, 0.9694, 0.2571], ["Ta", 0.8769, 0.0899, 0.7842], ["O", 0.7402, 0.6009, 0.4408], ["O", 0.1672, 0.2183, 0.3669], ["O", 0.8258, 0.0112, 0.6459], ["Be", 0.6184, 0.027, 0.5221], ["O", 0.4619, 0.3852, 0.9652], ["O", 0.8106, 0.2313, 0.7467], ["O", 0.8825, 0.6273, 0.2458], ["O", 0.6069, 0.1524, 0.5885], ["O", 0.9717, 0.4105, 0.7262], ["O", 0.0331, 0.0334, 0.7013], ["O", 0.1824, 0.0339, 0.876], ["O", 0.2711, 0.6504, 0.3543], ["Ta", 0.2117, 0.2081, 0.2016], ["O", 0.2413, 0.7667, 0.0501], ["O", 0.0599, 0.6747, 0.9573], ["O", 0.5026, 0.4347, 0.1952], ["O", 0.2137, 0.45, 0.4054], ["O", 0.2934, 0.1823, 0.0273], ["O", 0.3338, 0.7937, 0.5344], ["O", 0.814, 0.5848, 0.7922], ["Ta", 0.8826, 0.6922, 0.4051], ["Ta", 0.6076, 0.9923, 0.9073], ["Be", 0.4538, 0.852, 0.5191], ["O", 0.2018, 0.5869, 0.6055], ["O", 0.0374, 0.6183, 0.7432], ["O", 0.6989, 0.4118, 0.6493], ["O", 0.4178, 0.181, 0.8074], ["O", 0.6155, 0.8265, 0.9664], ["Ta", 0.1974, 0.7181, 0.5024], ["Ta", 0.4722, 0.5314, 0.0498], ["O", 0.0908, 0.2382, 0.0909], ["O", 0.2715, 0.3645, 0.1968], ["O", 0.9355, 0.8386, 0.7753], ["O", 0.5538, 0.778, 0.4661], ["O", 0.3693, 0.2118, 0.5696], ["O", 0.237, 0.7997, 0.8026], ["O", 0.9801, 0.1424, 0.9011], ["Ta", 0.5959, 0.6522, 0.3824], ["Ta", 0.3435, 0.4831, 0.3022], ["O", 0.8617, 0.7781, 0.5535], ["O", 0.301, 0.0097, 0.6666], ["O", 0.4723, 0.55, 0.395], ["Be", 0.8224, 0.4086, 0.0467], ["O", 0.7726, 0.0038, 0.883], ["O", 0.1341, 0.0427, 0.2149], ["O", 0.7343, 0.3786, 0.1462], ["O", 0.7134, 0.9954, 0.4355], ["Ta", 0.6962, 0.2917, 0.5342], ["O", 0.1511, 0.3139, 0.8389], ["O", 0.7002, 0.156, 0.2462], ["O", 0.1317, 0.5941, 0.1794], ["O", 0.3451, 0.1132, 0.2508], ["O", 0.5127, 0.2118, 0.1297], ["O", 0.7436, 0.8917, 0.1418], ["Ta", 0.1316, 0.4688, 0.723], ["O", 0.8498, 0.7051, 0.0102], ["Ta", 0.8141, 0.4137, 0.7699], ["O", 0.627, 0.7046, 0.2298], ["Ta", 0.2169, 0.7445, 0.2193], ["O", 0.902, 0.0405, 0.2356], ["O", 0.5421, 0.9845, 0.768], ["O", 0.9983, 0.9783, 0.449], ["O", 0.9363, 0.478, 0.0647], ["Ta", 0.4332, 0.9954, 0.1813], ["Ta", 0.7448, 0.9993, 0.2775], ["Ta", 0.4439, 0.1038, 0.6615], ["Ta", 0.1334, 0.1895, 0.938], ["O", 0.7845, 0.3823, 0.9235], ["Ta", 0.9324, 0.6897, 0.8404], ["O", 0.0322, 0.6569, 0.4455], ["O", 0.1097, 0.8394, 0.608], ["O", 0.0529, 0.8055, 0.1783], ["O", 0.8666, 0.839, 0.3303], ["Ta", 0.2564, 0.3017, 0.4724], ["O", 0.1603, 0.8353, 0.3573], ["Ta", 0.455, 0.2185, 0.9713], ["O", 0.394, 0.6279, 0.9372]]}, "run_times": ["r²SCAN and HSE06 on the channel's crystal in our DFT code (4 atoms): 11 s on 16 vCPUs (Intel Xeon).", "melt, quench and vibrations of the glass with PET-MAD, 6 runs (97 atoms): 1,395 to 1,918 s each on 4 vCPUs (AMD EPYC).", "r²SCAN relaxation of the glass in our DFT code, 6 runs (97 atoms): 263 to 558 s each on 16 vCPUs (AMD EPYC, Intel Xeon).", "levels of the glass in our DFT code, once with HSE06 and twice with dielectric-dependent PBE0, 6 runs (97 atoms): 185 to 330 s each on 16 vCPUs (AMD EPYC).", "melt and quench of the insulator on the channel with PET-MAD, 10 runs (281 atoms): 1,075 to 1,841 s each on 16 vCPUs (AMD EPYC).", "r²SCAN relaxation of the stack in our DFT code, 10 runs (371 atoms): 356 to 1,646 s each on 16 vCPUs (Intel Xeon)."]}